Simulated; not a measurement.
{"formula": "CuCoAs2O7", "space_group": "P1", "property": "altermagnetism and spin splitting", "method": {"name": "r²SCAN+U (U = 2.3 eV on Co)", "program": "dft", "known_error": "Its classing of a given order agreed with a second analysis for all 137 antiferromagnets in our tests, so it is as sure as the calculated order and structure."}, "notes": ["The remaining notes are on the crystal's structure and ground state.", "r²SCAN binds monovalent Cu in oxides too weakly against divalent Cu and the metal, by about 0.1 eV for each Cu atom in our test against measurement. So it makes Cu₂O unstable against CuO and Cu, though the real one is stable.", "r²SCAN+U can choose the wrong magnetic order, or give one to a crystal that really has none."], "caution": "The crystal's structure or ground state is in some doubt; see the notes after the results.", "structure": {"cell": {"a": 4.807, "b": 5.418, "c": 5.405, "alpha": 103.19, "beta": 98.29, "gamma": 100.97}, "sites": [["Cu", "1a", 0, 0, 0], ["Co", "1a", 0.0714, 0.59, 0.3518], ["As", "1a", 0.4813, 0.4736, 0.8858], ["As", "1a", 0.6785, 0.0249, 0.4668], ["O", "1a", 0.259, 0.3424, 0.0609], ["O", "1a", 0.3346, 0.6129, 0.6798], ["O", "1a", 0.3526, 0.8834, 0.2835], ["O", "1a", 0.6282, 0.2144, 0.7563], ["O", "1a", 0.7917, 0.6816, 0.0722], ["O", "1a", 0.8652, 0.2112, 0.308], ["O", "1a", 0.8962, 0.861, 0.6084]], "relaxed_in": "r²SCAN+U (U = 2.3 eV on Co)", "starting_structure": "a calculated one from the Open Quantum Materials Database"}, "values": {"is_altermagnet": false, "largest_spin_moment_within_a_sphere_μB": 2.57}, "ground_state": {"method": "r²SCAN+U", "program": "dft", "energy_above_hull_meV_per_atom": 34, "magnetic_order": "antiferromagnetic"}, "notes_on_the_results": {"notes": ["In the calculated order, spins are opposed in all of the Co–Cu pairs at 3.25 Å and in all at 3.27 Å. The real crystal's pattern can be another.", "It isn't an altermagnet, since a translation takes one spin's atoms to the other's, which makes the two spins' bands the same at every k-point. None of the orders that were searched is one.", "The remaining notes are on the crystal's structure and ground state.", "The crystal's relaxation moved far from the starting structure.", "The crystal has moments on Cu, which has no U, and in our tests on such compounds the gap in r²SCAN+U was typically a third of HSE06's."]}}